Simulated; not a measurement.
{"material": "P6₃/mmc Tc(0001) on P4/mmm TiAl(101)", "family": "joints between two conductors", "design": {"substrate": "TiAl", "film": "Tc", "fit": 1}, "method": "One abrupt interface between two stoichiometric slabs in vacuum, at 0 K, with the film strained to the substrate. Each crystal was relaxed beforehand in r²SCAN+rVV10 in VASP. The learned potential PET-MAD ranked its faces and endings, and with D3 chose the arrangement, and but for a ferromagnet set the film's thinning and inner displacements and each slab's far face, which DFT holds as they are. r²SCAN+rVV10 in our DFT code (PAW, 480 eV, dipole correction) relaxed up to 6 Å on each side of the interface, and the same atoms of each slab alone, for up to three pairs of endings. The values are those of the pair with the highest work of separation less what its two cuts cost in the potential.", "check_against_measurements": {"summary": "The works were compared with published values for 30 pairs. The 6 pairs of solid elements, whose values rest on estimated surface energies, were 0.27 J/m² off (root mean square), but the 24 of a metal on a carbide, nitride or boride, mostly measured as liquid drops and then raised by 28% (the median by which the solid metals' calculated surface energies exceed their liquids' measured surface tensions), were 1.3 J/m² too high on average, and their differences hardly beat predicting none (1.15 against 1.26 J/m²). The work functions of 41 faces, nearly all of elements, were 0.31 eV off, and 0.11 eV too low on average. Works between other compounds, and the distance, are unchecked. About a fifth of the library was added after this comparison: most of its magnets, ordered alloys and semimetals, every crystal of over 24 atoms, and those with Pr, Nd or a noble gas.", "properties": {"work of separation": {"bar": "missed, with an error in a change of 1.18 J/m², against a bar of 0.45 and 1.44 for predicting no change", "least_change_taken_as_resolved": "1.45 J/m²"}, "contact potential": {"bar": "missed, with an error in a change of 0.41 eV, against a bar of 0.30 and 0.82 for predicting no change", "least_change_taken_as_resolved": "0.45 eV"}}}, "warnings": ["Nothing tests whether the two crystals would react, or whether this interface could be grown. Other faces, endings or oxygen contents can give very different values."], "substrate": {"formula": "TiAl", "space_group": "P4/mmm", "lattice_lengths_A": [2.806, 2.806, 4.061], "face": "(101)", "cells_in_the_ending": 1, "outer_planes_before_relaxing": "TiAl, TiAl at 2.3 Å", "bare_work_function_eV": 4.4}, "film": {"formula": "Tc", "space_group": "P6_3/mmc", "lattice_lengths_A": [2.733, 2.733, 4.377], "face": "(0001)", "cells_in_the_ending": 1, "outer_planes_before_relaxing": "Tc, Tc at 2.2 Å", "bare_work_function_eV": 4.64}, "fit": "4 cells of Tc(0001) on 2 of TiAl(101), with [2-1-10] along [010], in 27.7 Å² and 44 atoms; the film is strained by +4.3% and +2.7% in the plane and −2.0% along its normal", "values": {"work_of_separation_J_per_m2": 5.06, "shortest_distance_across_A": 2.67, "contact_potential_eV": 0.24}, "standard_errors": {}, "definitions": {"work_of_separation_J_per_m2": "The energy to part the interface into two relaxed slabs, with the film still strained.", "shortest_distance_across_A": "The shortest distance between an atom of the substrate and one of the film.", "contact_potential_eV": "The film's work function less the substrate's, on the bare faces that join."}, "search": ["the learned potential PET-MAD, with D3's dispersion, relaxed 32 placings, and has a work of separation of 5.51 J/m² for this one", "TiAl ends, before relaxing and in one cell of its face, in TiAl, TiAl at 2.3 Å", "Tc ends, before relaxing and in one cell of its face, in Tc, Tc at 2.2 Å"], "other_endings": [], "bonding": "shortest distance across 2.67 Å (Tc–Ti, the film's atom first); contacts within 1.17 times their covalent radii and 0.7 Å of both atoms' shortest: Tc–Ti 21.7 per nm² at 2.67–2.71 Å, Tc–Al 21.7 per nm² at 2.69–2.72 Å", "structure": {"cell_A": [[-5.612, 0.0, 0.0], [-2.806, -4.936, 0.0], [0.0, 0.0, 35.84]], "symbols": "Ti Al Ti Al Ti Al Ti Al Ti Al Ti Al Ti Al Ti Al Ti Al Ti Al Tc Tc Tc Tc Tc Tc Tc Tc Tc Tc Tc Tc Tc Tc Tc Tc Tc Tc Tc Tc Tc Tc Tc Tc", "substrate_atoms": 20, "positions_from_the_learned_potential_A": [[-5.61, -1.43, 7.06], [-4.21, -3.88, 6.94], [-5.61, -4.78, 9.34], [-4.21, -2.31, 9.32], [-5.61, -3.19, 11.63], [-4.21, -0.72, 11.63], [-5.61, -1.6, 13.9], [-4.21, -4.07, 13.92], [-5.61, -4.9, 16.24], [-4.21, -2.41, 16.22], [-2.81, -1.43, 7.06], [-7.02, -3.88, 6.94], [-2.81, -4.78, 9.34], [-1.4, -2.31, 9.32], [-2.81, -3.19, 11.63], [-1.4, -0.72, 11.63], [-2.81, -1.6, 13.9], [-7.01, -4.07, 13.93], [-2.81, -4.9, 16.24], [-1.41, -2.42, 16.22], [-2.82, -4.93, 28.9], [-4.23, -0.83, 26.88], [-2.83, -4.92, 24.72], [-4.24, -0.82, 22.61], [-2.83, -4.9, 20.43], [-4.23, -0.84, 18.42], [-5.63, -4.93, 28.9], [-1.42, -0.83, 26.88], [-5.64, -4.92, 24.72], [-1.43, -0.82, 22.61], [-5.63, -4.9, 20.43], [-1.42, -0.84, 18.42], [-4.23, -2.46, 28.9], [-2.82, -3.3, 26.88], [-4.23, -2.46, 24.72], [-2.83, -3.29, 22.62], [-4.23, -2.47, 20.46], [-2.82, -3.28, 18.33], [-1.42, -2.46, 28.9], [-5.63, -3.3, 26.88], [-1.43, -2.46, 24.72], [-5.64, -3.29, 22.62], [-1.43, -2.47, 20.46], [-5.63, -3.28, 18.33]], "relaxed_positions_A": [[-5.61, -1.43, 7.06], [-4.21, -3.88, 6.94], [-5.61, -4.78, 9.34], [-4.21, -2.31, 9.32], [-5.61, -3.19, 11.63], [-4.21, -0.72, 11.63], [-5.61, -1.6, 13.93], [-4.21, -4.06, 13.94], [-5.6, -4.93, 16.3], [-4.21, -2.43, 16.25], [-2.81, -1.43, 7.06], [-7.02, -3.88, 6.94], [-2.81, -4.78, 9.34], [-1.4, -2.31, 9.32], [-2.81, -3.19, 11.63], [-1.4, -0.72, 11.63], [-2.81, -1.6, 13.93], [-7.01, -4.06, 13.94], [-2.8, -4.93, 16.3], [-1.41, -2.43, 16.25], [-2.82, -4.9, 28.91], [-4.22, -0.8, 26.89], [-2.83, -4.9, 24.73], [-4.23, -0.82, 22.67], [-2.85, -4.93, 20.46], [-4.23, -0.83, 18.43], [-5.63, -4.9, 28.91], [-1.42, -0.8, 26.89], [-5.63, -4.9, 24.73], [-1.42, -0.82, 22.67], [-5.65, -4.93, 20.46], [-1.43, -0.83, 18.43], [-4.22, -2.44, 28.91], [-2.82, -3.27, 26.89], [-4.23, -2.43, 24.73], [-2.82, -3.28, 22.66], [-4.25, -2.48, 20.47], [-2.84, -3.28, 18.41], [-1.42, -2.44, 28.91], [-5.62, -3.27, 26.89], [-1.42, -2.43, 24.73], [-5.63, -3.28, 22.66], [-1.44, -2.48, 20.47], [-5.65, -3.28, 18.41]], "largest_force_eV_per_A": 0.033}, "run_times": ["structure search with the learned potential PET-MAD and D3 (44 atoms): 83 s on 16 vCPUs (AMD EPYC).", "r²SCAN+rVV10 relaxation of a slab in our DFT code, 3 runs (20 to 44 atoms): 25 to 133 s each on 16 vCPUs (Intel Xeon).", "r²SCAN+rVV10 single point of a slab in our DFT code, 3 runs (20 to 44 atoms): 14 to 151 s each on 16 vCPUs (AMD EPYC, Intel Xeon)."]}